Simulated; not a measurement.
{"step": "Rh(CH2CHCH2)(CO)2* → Rh(CH2CHCH)(CO)2* + H*", "covered_by": "O*, 8 in the cell, or 7.9 a nm²", "face": "Rh(111)", "about": "Part of a network of reactions for the thermal atomic layer deposition of Rh on itself. The slab was cut from the crystal at rev-vdW-DF2's lattice (a = 3.811 Å), and is 6.6 Å thick, with its lowest 50% of atoms held. In rev-vdW-DF2's tests of this slab with Cl, CO and an adatom, a finer k-mesh than the energies' moved an energy of adsorption by up to 0.01 eV (0.6%), a wider cell (where the site was the same) by 0.04 eV (2.1%), and more held layers by 0.06 eV (3.0%), where the percentages are of those energies' mean size. The clean slab has no moment in rev-vdW-DF2, but r²SCAN+rVV10 has a magnetic state that is 3 meV an atom lower, which isn't used.", "method": "Plane-wave PAW DFT in our DFT code. rev-vdW-DF2 made the structures and vibrations, from starts that learned potentials proposed, and r²SCAN+rVV10, optB88-vdW and RPBE are single points on those structures. optB88-vdW is close kin to rev-vdW-DF2, so their agreement shows little. RPBE has no dispersion, so it binds large fragments too weakly, to the slab and to each other. A star marks what is adsorbed. Energies are electronic, with no zero-point energy unless they say so. PET-MAD ran with D3 dispersion. The slab is Rh64, with its lowest 32 atoms held, in a cell of 1.01 nm² by 25 Å, with a dipole correction. Its k-mesh is 2×2 shifted for structures and 3×3 shifted for energies, which are extrapolated from a Gaussian smearing of 0.2 eV. Each energy had a search for lower electronic states. rev-vdW-DF2's also tested for a magnet, and the other methods have spin only where it found one. In a bond or a structure the slab's atoms are marked (s) and the layer's (l), and z is from the slab's highest atom under the layer alone. Atoms count as bonded within 1.22 times the sum of their covalent radii plus 0.1 Å, and hollows of different stacking aren't told apart. Wavenumbers are with the slab held still, so by the reduced mass the stretch of a bond to one of its atoms is too low, by up to about half where that atom is much the lighter. The layer is held still too, so the stretch of a heavy atom's bond to one of its light atoms can be several times too low. The layer's copies are spectators, and whatever the equation names is added to them. Every structure has that same count, which stay whole on the slab but are arranged anew, and its energy is taken against the layer alone, as its own search arranged it, which needn't be the lowest way. What is added can squeeze the spectators into the rest of a small cell, which can cost more than on a wide face at this coverage. Only a metal atom that is added, bare or in a complex, may bond to spectators, and not if one of its ligands is their like. Any other bond to one counts as another species, and so as another step. Whether such a layer would form, or last at a process's temperature, isn't tested here. Each reactant and product is at its lowest found, in a cell of its own with the whole layer. But Rh(CH2CHCH2)(CO)2* was sought by landing the free molecule, so a lower form may lie behind a barrier. A path may pass through such a form, and the values still count from the given one.", "the_layer_alone_in_rev-vdW-DF2": {"copies_by_their_bonds": {"O to 3 Rh": 8}}, "search": "The learned potential PET-MAD began 18 scans and 40 guesses with the bonds half made, tried tops in 64 further arrangements of the spectators, and refined the lowest. A further search put DFT's top on the clean face among the spectators. DFT tried only the lowest few paths, and a lower one may exist. Moves between sites, of the spectators too, are taken to be faster than the step.", "known_errors": ["Against 15 barriers of small molecules on Ru, Rh, Ir and NiAl, derived from measurements (three are those of functionals that match molecular beams, one of them RPBE), the mean absolute error was 0.41 eV (46% of the mean size) in rev-vdW-DF2, 0.50 (55%) in r²SCAN+rVV10, 0.35 (39%) in optB88-vdW and 0.16 (18%) in RPBE. On average rev-vdW-DF2 put the 7 from the gas 0.56 eV (77%) too low, the 5 splittings on the surface 0.29 eV (31%) too low and the 3 recombinations 0.28 eV (22%) too high. In rev-vdW-DF2, 29 differences between them of over 0.2 eV (0.87 on average) were 58% off, and 86% had the right sign. So rev-vdW-DF2 missed our pass mark (0.2 eV and 25%, with differences under 50% off and 85% right in sign). RPBE met it. Trends between faces are barely tested. No measured case had a halogen, a precursor or a large ligand, or was on Mo or a silicide.", "In all 26 whole reactions that were checked against tabulated enthalpies (of metal halides, carbonyls and RuO₄), all four methods put the way from the gaseous precursor to the film too far uphill, by a mean 1.6 to 1.9 eV a molecule (47% to 57% of the mean size). Their spread doesn't show this error, and how it's shared among the steps is unknown.", "That check is of clean faces. Among spectators only two values were checked, water's binding among O on Ru and CO's barrier to burning among O on Rh (with 0.44 of a layer, against the measured 0.5), and the mean absolute error was 0.18 eV (20% of the mean size) in rev-vdW-DF2, 0.33 (37%) in r²SCAN+rVV10, 0.18 (21%) in optB88-vdW and 0.27 (30%) in RPBE. These are too few for a pass.", "A lower arrangement may exist. A fragment that is no step's reactant has seldom had such a start.", "Of 161 random states and tops on covered faces, a search twice as long from another seed found one lower by over 0.1 eV for 29 (18%), by 1.12 eV at most, and only a higher one for 25. It found one for 1 of the 2 that had none.", "In 14 random cases with no spin in the narrower cells, VASP's r²SCAN+rVV10 gave the saddles' heights over their two ends within 0.008 eV of this program's on average (1.0% of their mean size), and 0.04 eV at worst."], "outcome": "The top is a saddle that was converged on DFT's forces, with a negative curvature along its mode. DFT relaxations from its two sides gave the structures before and after it. Those could stop at 0.05 eV/Å, so either may be a shelf and no true minimum.", "top_above_the_reactants_eV": {"covered": {"rev-vdW-DF2": 1.6, "r²SCAN+rVV10": 1.58, "optB88-vdW": 1.67, "RPBE": 1.78, "range": "0.20 eV, 12% of their mean size (0.09 eV without RPBE)"}, "clean": {"rev-vdW-DF2": 0.69, "r²SCAN+rVV10": 0.57, "optB88-vdW": 0.89, "RPBE": 1.21}}, "top_above_the_free_molecule_eV": {"covered": {"rev-vdW-DF2": -0.45, "r²SCAN+rVV10": -0.99, "optB88-vdW": -0.4, "RPBE": 1.72, "range": "2.71 eV, 304% of their mean size (0.59 eV without RPBE)", "signs": "differ, but only by RPBE's"}, "clean": {"rev-vdW-DF2": -2.58, "r²SCAN+rVV10": -3.21, "optB88-vdW": -2.36, "RPBE": -0.42}}, "rise_of_the_top_from_the_clean_face_eV": {"rev-vdW-DF2": 2.13, "r²SCAN+rVV10": 2.22, "optB88-vdW": 1.95, "RPBE": 2.14, "range": "0.27 eV, 13% of their mean size (0.27 eV without RPBE)", "signs": "agree"}, "entrance": "PET-MAD pressed the molecule through the layer onto the slab and lifted it off in several ways, and DFT relaxed only the highest point of the lowest one or two, with the height of its centre held and springs that keep its bonds from stretching far, which can raise it. A point whose layer then moved by over 0.8 Å is passed over, so the easiest way in may be lower. It lay 3.0 Å from the slab, and at -0.47 eV against the free molecule in rev-vdW-DF2. So no clear barrier over the gas was seen, but the potential may hide one further in.", "rates": {"about": "By transition-state theory, at kT/h over the highest in free energy of the top and the two sides, with no tunnelling, diffusion or count of equivalent paths. Where two fragments meet, a constant is per site, and is to be multiplied by both coverages. The adsorbate's atoms vibrate harmonically on a rigid slab, with imaginary modes and those under 50 cm⁻¹ raised to that, which understates the entropy of what is loosely bound. They leave out the layer's own vibrations and the entropy of its arrangements. The products apart have no energy here, so no rise to them is counted.", "°C": [200, 300, 400], "forward": {"rev-vdW-DF2_zero_point_change_to_the_top_eV": -0.15, "rev-vdW-DF2_prefactor_over_the_top_at_300_°C_per_s": "9.8e+12", "log10_rate_constant_per_s": {"rev-vdW-DF2": [-2.5, 0.3, 2.2], "r²SCAN+rVV10": [-2.3, 0.4, 2.4], "optB88-vdW": [-3.2, -0.3, 1.7], "RPBE": [-4.4, -1.3, 0.9], "range": [2.1, 1.7, 1.5], "range_without_RPBE": [0.9, 0.7, 0.7]}}, "from_the_gas": {"about": "Of an ideal gas that is trapped at every collision, and then either leaves or takes this step, on 15 sites a nm². It assumes a free way to where the path begins, which may be a ready hole in the layer, so the real chance may be orders of magnitude lower.", "collisions_per_site_and_s_at_10_Pa": [5700.0, 5200.0, 4800.0], "log10_chance_per_collision_if_the_way_in_is_free": {"rev-vdW-DF2": [-0.5, -1.3, -1.9], "r²SCAN+rVV10": [0.0, 0.0, 0.0], "optB88-vdW": [-1.0, -1.7, -2.2], "RPBE": [-23.5, -20.4, -18.1], "range": [23.5, 20.4, 18.1], "range_without_RPBE": [1.0, 1.7, 2.2]}}}, "in_rev-vdW-DF2": {"apart": {"Rh(CH2CHCH2)(CO)2*": "Rh to 3 Rh; C to 1 Rh (×2)", "H*": "H to 3 Rh"}, "along_the_path": {"before": {"eV_against_the_top_on_the_structures_mesh": -0.44, "parting_C2–H4_Å": 1.13, "bonded": "Rh to 4 Rh; C to 1 Rh (×2)"}, "top": {"eV_against_the_top_on_the_structures_mesh": 0.0, "parting_C2–H4_Å": 1.68, "bonded": "Rh to 4 Rh; C to 2 Rh; H to 1 Rh; C to 1 Rh"}, "after": {"eV_against_the_top_on_the_structures_mesh": -0.28, "parting_C2–H4_Å": 2.72, "bonded": "Rh to 4 Rh; C to 2 Rh; H to 3 Rh; C to 1 Rh"}}, "at_the_top": {"bonds_to_the_slab_Å": {"Rh1–Rh(s)": [2.56, 2.58, 2.83, 3.05], "C2–Rh(s)": [2.09, 2.15], "H4–Rh(s)": [1.6], "C12–Rh(s)": [2.02]}, "own_bonds_Å": {"Rh1–C5": 2.22, "C2–C5": 1.47, "Rh1–C7": 2.23, "C5–C7": 1.4, "Rh1–C10": 1.89, "C10–O11": 1.15, "Rh1–C12": 2.03, "C12–O13": 1.17}, "bader_charge_e": 0.12, "bader_charges_e": {"Rh1": 0.4, "C2": -0.19, "C5": -0.07, "C7": -0.09, "C10": 1.0, "O11": -1.08, "C12": 0.88, "O13": -1.06}, "work_function_eV": {"the_layer_alone": 6.42, "with_it": 5.6}, "wavenumbers_cm-1": "643i 44 57 72 78 100 138 168 196 217 305 327 361 379 383 409 423 441 447 474 489 571 720 886 894 929 962 1067 1216 1257 1375 1468 1854 1943 2016 2965 3028 3050 3142", "to_the_nearest_spectators_Å": ["H9–O(l) 2.19", "H3–O(l) 2.49", "H3–O(l) 2.73"], "structure_Å": "Rh1 0.00 0.00 1.97; C2 -2.92 -0.01 1.78; H3 -3.74 0.62 2.17; H4 -3.81 -1.43 1.61; C5 -2.00 -0.29 2.89; H6 -2.10 0.43 3.71; C7 -1.24 -1.45 3.14; H8 -0.80 -1.58 4.13; H9 -1.36 -2.35 2.54; C10 0.57 1.26 3.26; O11 0.93 2.06 4.00; C12 1.69 -1.12 2.09; O13 2.33 -1.57 2.96; Rh(s) -2.15 1.11 0.12; Rh(s) -0.83 -1.11 -0.20; Rh(s) 0.52 1.25 -0.19; Rh(s) 1.79 -1.08 0.07; Rh(s) -3.50 -1.09 0.08; O(l) -0.85 -4.03 1.23; O(l) -4.85 2.66 1.27; O(l) -6.27 0.31 1.21"}}, "run_times": ["a search for a fragment's layers with the learned potential PET-MAD (84 atoms): 712 s on 16 vCPUs (AMD EPYC).", "anneals by molecular dynamics, and relaxations with a learned potential, and not DFT (72 atoms): 113 s on one shared H100.", "relaxations with a learned potential, and not DFT (72 atoms): 1 s on one shared H100.", "rev-vdW-DF2 relaxation of a slab in our DFT code, 5 runs (72 atoms): 29 to 56 s each on 16 vCPUs (AMD EPYC).", "rev-vdW-DF2 single point on a slab in our DFT code, with a search for lower electronic states, 4 runs (72 to 85 atoms): 44 to 601 s each on 16 vCPUs (AMD EPYC, Intel Xeon).", "a search for a fragment's poses with the learned potential PET-MAD (77 atoms): 1,433 s on 16 vCPUs (AMD EPYC).", "a search for a step's saddles with the learned potential PET-MAD, 3 runs (77 to 85 atoms): 439 to 1,199 s each on 16 vCPUs (AMD EPYC, Intel Xeon).", "a search for a fragment's poses among spectators with the learned potential PET-MAD (85 atoms): 994 s on 16 vCPUs (AMD EPYC).", "rev-vdW-DF2 search for a saddle and its ends in our DFT code, with the learned potential PET-MAD choosing the steps, 3 runs (85 atoms): 754 to 2,588 s each on 16 vCPUs (Intel Xeon).", "r²SCAN+rVV10 single point on a slab in our DFT code, with a search for lower electronic states, 2 runs (72 to 85 atoms): 300 to 417 s each on 16 vCPUs (Intel Xeon).", "optB88-vdW single point on a slab in our DFT code, with a search for lower electronic states, 2 runs (72 to 85 atoms): 51 to 57 s each on 16 vCPUs (AMD EPYC, Intel Xeon).", "RPBE single point on a slab in our DFT code, with a search for lower electronic states, 2 runs (72 to 85 atoms): 35 to 158 s each on 16 vCPUs (AMD EPYC, Intel Xeon).", "rev-vdW-DF2 force constants of an adsorbate by finite differences in our DFT code, 3 runs (85 atoms): 340 to 716 s each on 16 vCPUs (AMD EPYC, Intel Xeon)."]}